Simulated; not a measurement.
{"formula": "CaIrGa3Al", "space_group": "Pmma", "property": "orbital make-up of the electronic states", "method": {"name": "r²SCAN, with Löwdin's projections of the states", "program": "our DFT code", "known_error": "In our tests on 61 crystals, our DFT code and VASP agreed within 0.05 eV on a centre and 1 point on a share nine times in ten, but another choice of orbitals often changes a share by 10 to 60% of itself, and typically moves a centre by 0.1 eV, or by 0.3 for an early metal's d and 0.7 for a metal's p."}, "notes": ["Our DFT code projects the states on free atoms' orbitals, made orthogonal by Löwdin's method, and our own script averages over energy, so counts and shares are approximate.", "A shell's centre is the mean energy of the middle 80% of its filled states, over all its element's atoms, and its marks are the means around their 10% and 90% points. Its count includes its share of the bonds, so a formally empty shell has one too.", "Energies are from the Fermi level, and states are counted down to −12 eV, or −17 for Ga 4s, Ga 4p and Al 3p. A shell may have gaps between its marks, so its centre is a mean and needn't be a level. Weight in a distant band can pull a mark far out, and the centre too.", "Densities of states are of both spins, and are converged to about 5%, except beside narrow peaks and in dips. Those at the Fermi level are averaged over about 0.1 eV, so beside a steep edge they take in its tail.", "The rest of the states lies in shells that aren't named, such as most elements' outer s, or in no orbital, as between the atoms. Most metals' empty p shells aren't projected on, so their neighbours' counts and shares take in part of that weight.", "The empty d shell of Ca is projected on for the shares, and not for the counts.", "The d shell of Ca is wide enough to take in part of the neighbours' states, so its weight at the Fermi level can be too high.", "These states are calculated without spin–orbit coupling, which would split Ir 5d."], "structure": {"cell": {"a": 7.852, "b": 4.007, "c": 6.93}, "sites": [["Ca", "2e", 0.25, 0, 0.387], ["Ir", "2e", 0.25, 0, 0.8098], ["Ga", "2f", 0.25, 0.5, 0.0604], ["Ga", "4j", 0.0605, 0.5, 0.6925], ["Al", "2a", 0, 0, 0]], "relaxed_in": "r²SCAN", "starting_structure": "a calculated one from the Open Quantum Materials Database"}, "values": {"filled_shells": {"Ir 5d": {"electrons_per_atom": 8.2, "centre_eV": -3.31, "lower_mark_eV": -5.4, "upper_mark_eV": -1.3}, "Ga 4s": {"electrons_per_atom": 1.2, "centre_eV": -6.36, "lower_mark_eV": -9.5, "upper_mark_eV": -2.3}, "Ga 4p": {"electrons_per_atom": 2.3, "centre_eV": -3.13, "lower_mark_eV": -7.7, "upper_mark_eV": -0.6}, "Al 3p": {"electrons_per_atom": 2.0, "centre_eV": -4.49, "lower_mark_eV": -8.9, "upper_mark_eV": -0.8}}, "states_at_the_fermi_level_per_eV_per_atom": 0.21, "mean_states_per_eV_per_atom_in_ranges_from_the_fermi_level": {"−1.5 to 0 eV": 0.45, "−0.3 to 0 eV": 0.27, "0 to 0.3 eV": 0.17, "0 to 1.5 eV": 0.18}, "shares_at_the_fermi_level_percent": {"Ga 4p": 51, "Ir 5d": 16, "Ca 3d": 13, "Al 3p": 8, "Ga 4s": 4, "the rest": 7}, "states_at_the_fermi_level_per_eV_per_atom_of_its_element": {"Ca 3d": 0.17, "Ir 5d": 0.2, "Ga 4s": 0.017, "Ga 4p": 0.21, "Al 3p": 0.11}}, "ground_state": {"method": "r²SCAN", "program": "our DFT code", "energy_above_hull_meV_per_atom": 59, "magnetic_order": "none"}, "notes_on_the_results": {"notes": ["Within 1.5 eV of the Fermi level the density of states, per eV and atom and averaged over about 0.1 eV, is highest (0.61) at −1.15 eV. Within 1.5 eV of the Fermi level it is lowest (0.10) at +0.75 eV."]}, "run_times": {"this_property": ["Our DFT code, r²SCAN single point with density of states, 2 runs (12 atoms, 225 k-points, 1,440-point k-mesh for the density of states): 32 to 33 s each on 16 vCPUs (AMD EPYC).", "Of these, the runs added for the analysis of the shells (methods run: r²SCAN) used 8.8 vCPU-minutes.", "Of these, the runs added for the analysis of the Fermi level (methods run: r²SCAN) used 8.5 vCPU-minutes.", "A calculation may also rest on runs that weren't added for it."]}}